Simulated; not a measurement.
{"formula": "Pd3Pb", "space_group": "Pm-3m", "property": "relaxed structure and ground state", "method": {"name": "AM05", "program": "VASP 6.6.1", "in_general": "The crystal is relaxed with density functional theory in VASP, a plane-wave PAW code, using AM05, a GGA functional, with spin. DFT starts from a learned potential's guess (PET-MAD or PET-OMat) where that lies near the starting structure, and from the starting structure too where the guess goes far. A few collinear magnetic orders are tried wherever a moment survives, and the relaxation keeps the starting symmetry unless such an order lowers it. All this is at 0 K, for perfectly ordered crystals, without zero-point energy, spin–orbit coupling, a Hubbard U or long-range dispersion forces. VASP gives the energies, forces and stresses, and our own optimiser moves the atoms and the cell, with the stress corrected for the finite cutoff."}, "structure": {"cell": {"a": 4.033}, "sites": [["Pd", "3c", 0, 0.5, 0.5], ["Pb", "1a", 0, 0, 0]], "relaxed_in": "AM05", "starting_structure": "a measured one from the Crystallography Open Database", "before_relaxation": {"space_group": "Pm-3m", "cell": {"a": 4.014}, "sites": [["Pd", "3c", 0, 0.5, 0.5], ["Pb", "1a", 0, 0, 0]]}}, "values": {"volume_Å3_per_atom": 16.4, "density_g_per_cm3": 13.32, "formation_energy_eV_per_atom": -0.302, "band_gap_eV": 0.0, "magnetic_order": "none"}, "measured": ["Measured at an unlisted temperature: a = 4.014 Å (Zeitschrift für Metallkunde 37, 137, 1946; COD 1538795). Cells that old were often given in kX units, and so may be 0.2% too short. The relaxed volume is 1.4% larger."], "notes_on_the_results": {"notes": ["Relaxed Pd₃Pb: space group Pm-3m, 4 atoms in the primitive cell, 16.40 Å³ per atom, 13.32 g/cm³", "Neighbours: Pd has 8 Pd at 2.85 Å and 4 Pb at 2.85 Å [cuboctahedron]. Pb has 12 Pd at 2.85 Å [cuboctahedron].", "Formation energy: −0.302 eV per atom, from fcc Pd (space group Fm-3m) and fcc Pb (space group Fm-3m).", "Magnetism: no moments. No lower state came from starting with parallel spins.", "Band gap (AM05): none, as the valence and conduction bands overlap, by at least 0.40 eV. The density of states at the Fermi level, averaged over about 0.1 eV, is 0.20 per eV per atom."]}, "run_times": {"this_calculation": ["VASP, AM05 single point, 3 runs (4 atoms, light settings): from 16 s (500 k-points) to 22 s (500 k-points, spin-polarised) on 16 vCPUs (Intel Xeon), summing to 59 s.", "The learned potential PET-OMat, finite-difference Hessian to precondition DFT's relaxation, 2 runs (4 atoms): 7 to 9 s each on 4 vCPUs (AMD EPYC).", "VASP, AM05 relaxation, 2 runs (4 atoms, 3 steps): 43 s (250 k-points) and 64 s (13×13×13 k-mesh) on 16 vCPUs.", "VASP, AM05 single point with band energies (4 atoms, 686 k-points, bands at 320 k-points): 79 s on 16 vCPUs (AMD EPYC).", "Together these used 66 vCPU-minutes."]}}